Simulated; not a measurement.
{"title": "Br• breaking the last Ge–Si back bond of (*Si)GeBr₃, from the Ge side, on Si(111), with one H on each top Si atom", "sort": "a radical's attack on the last back bond", "process": "chemical etching, by neutral molecules or atoms in a vacuum, with no ions, light or solvent", "equation": "(*Si)GeBr₃ + Br(g) → *Si• + GeBr₄(g)", "notation": "A star marks an atom that is bound to the rest of the solid, a dot a dangling bond, and (g) one molecule or atom in the gas.", "surface": "Si(111), with one H on each top Si atom. In place of one H, a further Ge atom with Br, Br and Br was bound to the surface.", "molecules": ["Br, bromine atom"], "series": [{"series": "A radical breaks one of a surface atom's bonds (the surface: Si(111), with one H on each top Si atom; the site: 1; the bond: to *Si (a back bond); the atom's end groups: Br₃; the atom's bonds to the solid: 1; the atom that the radical attacks: the reacting one; the added atom: Ge)", "what_changes": "the etchant", "here": "Br"}, {"series": "A radical breaks one of a surface atom's bonds (the etchant: X; the surface: Si(111), with one H on each top Si atom; the site: 1; the bond: to *Si (a back bond); the atom's end groups: X₃; the atom's bonds to the solid: 1; the atom that the radical attacks: the reacting one; the added atom: Ge)", "what_changes": "the halogen X", "here": "Br"}], "method": {"slab": "The slab was cut from the bulk crystal, with 3 bilayers and an H-capped back. The lowest bilayer and its H are held. For this record DFT relaxed all but the 27 held atoms of the slab's 75 (GeSi₅₄H₁₇Br₃), in a periodic cell of 11.53 by 11.53 Å at 120° (1.15 nm²) that is 27.5 Å high.", "dft": "Plane-wave PAW DFT, with a cutoff of 510 eV (around which the plane waves fade out), a 2×2 mesh of k-points shifted from Γ by 0.5 and 0.5 of a step, Gaussian smearing of 0.01 eV and a dipole correction. Each gas is one molecule in a box, at the same cutoff. Structures were converged on r²SCAN+rVV10's own forces, to 0.03 eV/Å unless a doubt says otherwise, by our optimiser, in which a learned potential only chooses the next point. Each energy is then a single point with a search for lower electronic states, magnetic ones included. The values in HSE06-D3(BJ), rev-vdW-DF2 and RPBE are such single points on r²SCAN+rVV10's structures, and not those methods' own minima or saddles. RPBE has no dispersion term, so can put a state that dispersion binds, as it does a large adsorbed molecule, far too high.", "search": "Paths were searched with the potential PET-MAD (PET-MAD-S 1.6, learned from r²SCAN without spin), with D3(BJ) added. From 1 choice of reacting atoms it relaxed 95 poses with the bonds half made, tried to climb from 1 of them to saddles, and drove the bonds from 10 other starts, and found 8 paths, repeats included. The lowest paths, if any, were then tried in DFT. Each saddle has a negative curvature in DFT, and was followed down on both sides. A lower path, or another reaction altogether, may exist. Any barrier between the gas and the path's start wasn't searched for in DFT. Beside those counts, a second search from 21 new starts, with another learned potential, offered DFT one further path. Paths that begin after some other reaction were refused. The lowest product was also sought by a second search, from new starts. DFT also relaxed an adsorbed form that was built from a like step's. That gave the adsorbed complex. DFT's best path from those searches began with the radical already bound, with its top at -0.11 eV from the reactants apart in r²SCAN+rVV10. In a further try DFT led the etchant to the bond along 5 open lines, which PET-MAD had helped to choose. On a line, one of the etchant's atoms was held near points 0.2 Å apart while the rest relaxed roughly, and was then let go. Saddles were sought freely from the humps of any line that ended as asked. Of 5 starts, 2 gave the step's new bonds with no other change, and 3 took the etchant to another atom or bond. The path that is given came from that try.", "clusters": "A value “on a cluster” is the slab's in HSE06-D3(BJ), plus the named method's less HSE06-D3(BJ)'s on H9Br4GeSi4, which is cut from each structure around the reacting atoms, with H on its 9 cut bonds. A gas is its own cluster. Those runs are the DFT code's, all-electron and scalar-relativistic, with the functionals in x2c-TZVPPall with added diffuse functions, and with no counterpoise correction. Whatever the cluster leaves out, such as most of a molecule's binding by dispersion, stays the hybrid's. As a test of the cut, the change from r²SCAN+rVV10 to HSE06-D3(BJ) in the barrier differs by 0.20 eV between cluster and slab, or 36% of that value.", "zero_point_terms": "They are harmonic, from the vibrations of 9 atoms at and around the reacting bonds, with all the others held.", "warnings": "The optimiser's points go through the program's interface for dynamics, which can warn of a trajectory's energy whenever the search jumps to an unrelated structure. A real change of electronic state at a given structure shows against its single point, and is then listed as a doubt."}, "known_errors": ["For five abstractions of H from silanes and germane by H or Br atoms in the gas, whose measured activation energies are 0.03 to 0.22 eV, r²SCAN+rVV10 and HSE06-D3(BJ) gave no barrier, and CCSD(T) on r²SCAN+rVV10's paths was 67% too low, so all missed our mark. The highest step of one atom's removal didn't predict the measured activation energies of eight whole etches of Si and SiO₂, and missed our mark. Three of those, all by halogens or their atoms, had a stage for which no path to a stable product was found, and the other five were off by 0.8 eV on average (about 80%).", "In a random 44 steps with a whole barrier, a harder search from another seed moved that by a mean 0.04 eV (3%), and lowered no highest saddle by over 0.05 eV, but in two it found only a barrier 0.3 or 0.5 eV (5 or 48%) higher. Of eight with a partial or stray path, it lowered one by 1.05 eV (75% of those barriers' mean). Of 11 with no barrier, it gave a saddle in one. ", "Energies are electronic ones, extrapolated to no smearing, with no zero-point, thermal or entropy terms and no spin–orbit coupling. They hold for this slab and coverage, and the slab's size wasn't varied for this case.", "A radical's barrier depends on the side from which it comes, and even a harder search can miss the best side. "], "doubts": ["Semilocal DFT spreads an unpaired electron too widely, which usually lowers a radical's barriers, and can remove them.", "Spin–orbit coupling is left out. It lowers a free halogen atom more than a bound one, so energies from the gas are too low, slightly for Cl and most for I.", "Some of these results are doubtful; see the notes after them."], "reacting_bonds": {"mechanism_searched": "The radical binds to the reacting Ge atom, and the bond parts. An attack on the bond's other atom is another step.", "site_and_mechanism": "directly", "bonds_to_form": ["Ge72–Br76"], "bonds_to_break": ["Ge72–Si46"]}, "outcome": "Two saddles were found on the path. A free etchant may well be drawn to another atom first.", "values": [{"quantity": "barrier", "definition": "The energy of saddle 1 less that of the adsorbed complex. It's the path's largest rise from a minimum to a later saddle. The path itself starts 0.07 eV above the latter, and no barrier between those two was calculated.", "eV": {"r²SCAN+rVV10": 0.56, "HSE06-D3(BJ)": 0.78, "rev-vdW-DF2": 0.47, "RPBE": 0.59, "ωB97M-V on a cluster": 0.83}, "agreement": "The slab's 3 methods with dispersion span 0.31 eV, or 55% of r²SCAN+rVV10's value.", "zero_point_term_to_add_eV": {"r²SCAN+rVV10": -0.01}}, {"quantity": "saddle's energy from the gas", "definition": "The energy of saddle 1 less that of the reactants apart. It's negative where the saddle lies below the gas's level.", "eV": {"r²SCAN+rVV10": 0.11, "HSE06-D3(BJ)": 0.37, "rev-vdW-DF2": -0.06, "RPBE": 0.41, "ωB97M-V on a cluster": 0.55}, "agreement": "The slab's 3 methods with dispersion disagree on the sign, and span 0.43 eV, or 391% of r²SCAN+rVV10's value. RPBE, without dispersion, has the same sign as r²SCAN+rVV10.", "zero_point_term_to_add_eV": {"r²SCAN+rVV10": 0.0}}, {"quantity": "reverse barrier", "definition": "The energy of saddle 1 less that of the path's end. It's the largest such rise on the way back from the path's end.", "eV": {"r²SCAN+rVV10": 0.96, "HSE06-D3(BJ)": 1.12, "rev-vdW-DF2": 0.71, "RPBE": 1.23, "ωB97M-V on a cluster": 1.15}, "agreement": "The slab's 3 methods with dispersion span 0.41 eV, or 43% of r²SCAN+rVV10's value.", "zero_point_term_to_add_eV": {"r²SCAN+rVV10": -0.01}}, {"quantity": "adsorption energy", "definition": "The energy of the adsorbed complex less that of the reactants apart. It's negative where the gas binds, before it reacts. Only places near the reacting sites were searched.", "eV": {"r²SCAN+rVV10": -0.44, "HSE06-D3(BJ)": -0.41, "rev-vdW-DF2": -0.54, "RPBE": -0.18, "ωB97M-V on a cluster": -0.28}, "agreement": "The slab's 3 methods with dispersion agree on the sign, and span 0.13 eV, or 30% of r²SCAN+rVV10's value. RPBE, without dispersion, has the same sign as r²SCAN+rVV10.", "zero_point_term_to_add_eV": {"r²SCAN+rVV10": 0.01}}, {"quantity": "reaction energy", "definition": "The energy of the products apart less that of the reactants apart. It's negative where the step releases energy. The surface after was relaxed from this path's end, and may not be in its lowest form.", "eV": {"r²SCAN+rVV10": -0.48, "HSE06-D3(BJ)": -0.12, "rev-vdW-DF2": -0.38, "RPBE": -1.08, "ωB97M-V on a cluster": -0.05}, "agreement": "The slab's 3 methods with dispersion agree on the sign, and span 0.36 eV, or 75% of r²SCAN+rVV10's value. RPBE, without dispersion, has the same sign as r²SCAN+rVV10.", "zero_point_term_to_add_eV": {"r²SCAN+rVV10": 0.0}}, {"quantity": "reaction energy before anything leaves", "definition": "The energy of the path's end less that of the reactants apart.", "eV": {"r²SCAN+rVV10": -0.85, "HSE06-D3(BJ)": -0.75, "rev-vdW-DF2": -0.77, "RPBE": -0.81, "ωB97M-V on a cluster": -0.6}, "agreement": "The slab's 3 methods with dispersion agree on the sign, and span 0.10 eV, or 12% of r²SCAN+rVV10's value. RPBE, without dispersion, has the same sign as r²SCAN+rVV10.", "zero_point_term_to_add_eV": {"r²SCAN+rVV10": 0.01}}, {"quantity": "desorption energy of what leaves", "definition": "The energy of the products apart less that of the path's end. It includes the surface's relaxation afterwards, and no barrier to it was searched for.", "eV": {"r²SCAN+rVV10": 0.37, "HSE06-D3(BJ)": 0.62, "rev-vdW-DF2": 0.39, "RPBE": -0.27, "ωB97M-V on a cluster": 0.55}, "agreement": "The slab's 3 methods with dispersion agree on the sign, and span 0.25 eV, or 68% of r²SCAN+rVV10's value. RPBE, without dispersion, has the opposite sign to r²SCAN+rVV10.", "zero_point_term_to_add_eV": {"r²SCAN+rVV10": 0.0}}], "notes": ["A separate search over sites and conformers found no product of this equation alone that lies more than 0.05 eV below this path's.", "HSE06-D3(BJ)'s values, and those on a cluster that build on them, are less sure, since the program warned of saddle 1 and saddle 2 (gap may close, unstable filling, dispersion reference change)."], "states": {"about": "All of these are r²SCAN+rVV10's, unless a key names another method. An atom's number is its place in the cell, and a bonded neighbour is any atom within about 1.3 times the sum of the covalent radii, which at a saddle can be a mere contact. Energies count from the surface before the step, with any arriving gas far away. An imaginary wavenumber is from DFT's curvature along a direction that the optimiser's model gave, so its size is a lower limit. Bader's charges are left out where their basins were doubtful, and on a slab with covalent bonds between like atoms, where their signs can mislead. Löwdin's are on another scale, and are too positive by the electrons that their orbitals miss, as their mean shows. Atoms' moments are Hirshfeld's. A slab's gap and edges are those of the whole thin slab at its k-points, surface states and underside included, so they aren't the material's own. Those points omit Γ, so they can overstate even the slab's gap, and serve only to compare states. Where a molecule has no bound empty level, its LUMO is a state of its box. The dipole is the whole cell's, and is positive where its positive end is on top.", "in_order": [{"state": "the surface before the step", "is": "a minimum", "lengths_Å": {"Ge72–Si46": 2.42}, "bonded_neighbours_Å": {"Si46": "Si43 2.35, Si45 2.35, Si37 2.35, Ge72 2.42", "Ge72": "Br75 2.32, Br73 2.32, Br74 2.32, Si46 2.42"}, "loewdin_charges_e": {"Si46": 0.05, "Ge72": 0.57, "mean of all atoms": 0.04}, "gap_eV": {"r²SCAN+rVV10": 1.42, "HSE06-D3(BJ)": 1.85}, "band_edges_from_the_vacuum_eV": {"r²SCAN+rVV10": {"highest_filled": -5.65, "lowest_empty": -4.23}, "HSE06-D3(BJ)": {"highest_filled": -5.9, "lowest_empty": -4.05}}, "dipole_e_Å": -0.38}, {"state": "the arriving gas", "is": "an atom of Br", "bonded_neighbours_Å": {"Br76": "none"}, "loewdin_charges_e": {"Br76": 0.01, "mean of all atoms": 0.01}, "moments_muB": {"molecule": 1.0, "Br76": 1.0}}, {"state": "the adsorbed complex", "is": "a minimum off the path, the lowest that was found with the gas whole, which may lie at another site", "energy_eV": -0.44, "lengths_Å": {"Br76–Br75": 2.93, "Br76–H71": 2.83}, "bonded_neighbours_Å": {"H71": "Si54 1.48", "Br75": "Ge72 2.37", "Br76": "none"}, "loewdin_charges_e": {"H71": -0.03, "Br75": -0.04, "Br76": -0.21, "mean of all atoms": 0.04}, "moments_muB": {"cell": 1.0, "Br76": 0.71, "Br75": 0.24}, "gap_eV": {"r²SCAN+rVV10": 0.08, "HSE06-D3(BJ)": 0.66}, "dipole_e_Å": -0.5}, {"state": "the path's start", "is": "a minimum", "energy_eV": -0.37, "lengths_Å": {"Ge72–Br76": 3.97, "Ge72–Si46": 2.42}}, {"state": "saddle 1", "is": "a saddle", "energy_eV": 0.11, "lengths_Å": {"Ge72–Br76": 2.89, "Ge72–Si46": 2.47}, "angles_deg": {"Si46–Ge72–Br76": 173}, "imaginary_wavenumber_per_cm": 117, "bonded_neighbours_Å": {"Si46": "Si43 2.36, Si45 2.36, Si37 2.37, Ge72 2.47", "Ge72": "Br73 2.33, Br74 2.33, Br75 2.37, Br76 2.89, Si46 2.47", "Br76": "Ge72 2.89"}, "loewdin_charges_e": {"Si46": 0.05, "Ge72": 0.59, "Br76": -0.24, "mean of all atoms": 0.04}, "moments_muB": {"cell": 1.0, "Br76": 0.46, "Br75": 0.11}, "gap_eV": {"r²SCAN+rVV10": 0.0, "HSE06-D3(BJ)": 0.01}, "dipole_e_Å": -1.01}, {"state": "intermediate 1", "is": "a minimum", "energy_eV": -0.2, "lengths_Å": {"Ge72–Br76": 2.38, "Ge72–Si46": 2.53}}, {"state": "saddle 2", "is": "a saddle", "energy_eV": -0.11, "lengths_Å": {"Ge72–Br76": 2.35, "Ge72–Si46": 2.84}, "angles_deg": {"Si46–Ge72–Br76": 180}, "imaginary_wavenumber_per_cm": 145, "bonded_neighbours_Å": {"Si46": "Si43 2.36, Si45 2.37, Si37 2.37, Ge72 2.84", "Ge72": "Br76 2.35, Br73 2.36, Br74 2.36, Br75 2.36, Si46 2.84", "Br76": "Ge72 2.35"}, "loewdin_charges_e": {"Si46": 0.05, "Ge72": 0.63, "Br76": -0.21, "mean of all atoms": 0.04}, "moments_muB": {"cell": -1.0, "Si46": -0.16}, "gap_eV": {"r²SCAN+rVV10": 0.02, "HSE06-D3(BJ)": 0.13}, "dipole_e_Å": -0.81}, {"state": "the path's end", "is": "a minimum", "energy_eV": -0.85, "lengths_Å": {"Ge72–Br76": 2.28, "Ge72–Si46": 4.39}, "bonded_neighbours_Å": {"Si46": "Si45 2.33, Si37 2.33, Si43 2.33", "Ge72": "Br76 2.28, Br73 2.28, Br74 2.28, Br75 2.28", "Br76": "Ge72 2.28"}, "loewdin_charges_e": {"Si46": 0.02, "Ge72": 0.77, "Br76": -0.13, "mean of all atoms": 0.04}, "moments_muB": {"cell": 1.0, "Si46": 0.56}, "gap_eV": {"r²SCAN+rVV10": 1.11, "HSE06-D3(BJ)": 1.5}, "dipole_e_Å": 0.03}, {"state": "the surface after the step", "is": "a minimum", "bonded_neighbours_Å": {"Si46": "Si45 2.33, Si37 2.33, Si43 2.33"}, "loewdin_charges_e": {"Si46": 0.03, "mean of all atoms": 0.04}, "moments_muB": {"cell": 1.0, "Si46": 0.59}, "gap_eV": {"r²SCAN+rVV10": 1.12, "HSE06-D3(BJ)": 1.5}, "band_edges_from_the_vacuum_eV": {"r²SCAN+rVV10": {"highest_filled": -5.05, "lowest_empty": -3.93}, "HSE06-D3(BJ)": {"highest_filled": -5.28, "lowest_empty": -3.78}}, "dipole_e_Å": 0.0}, {"state": "the leaving gas", "is": "a molecule of GeBr₄", "lengths_Å": {"Ge72–Br76": 2.28}, "bonded_neighbours_Å": {"Ge72": "Br74 2.28, Br73 2.28, Br76 2.28, Br75 2.28", "Br76": "Ge72 2.28"}, "loewdin_charges_e": {"Ge72": 0.79, "Br76": -0.13, "mean of all atoms": 0.05}, "homo_lumo_gap_eV": {"r²SCAN+rVV10": 4.02, "HSE06-D3(BJ)": 4.9}}]}, "structures": {"about": "Positions in Å of the reacting groups and the atoms that hold them, with the vacuum along +z. The minima and saddles are r²SCAN+rVV10's. The slab is periodic in its plane, so two bonded atoms may be printed a cell apart.", "the path's start": "Si37 5.79 5.56 13.80; Si43 1.90 5.56 13.80; Si45 3.85 2.19 13.80; Si46 3.84 4.44 14.50; Ge72 3.88 4.46 16.91; Br73 5.66 3.36 17.86; Br74 3.83 6.55 17.87; Br75 1.98 3.37 17.79; Br76 2.62 3.72 20.61", "saddle 1": "Si37 5.77 5.54 13.85; Si43 1.93 5.54 13.84; Si45 3.85 2.22 13.84; Si46 3.84 4.43 14.66; Ge72 3.85 4.44 17.13; Br73 5.85 3.31 17.56; Br74 3.88 6.73 17.56; Br75 1.83 3.27 17.52; Br76 3.54 4.26 19.99", "saddle 2": "Si37 5.76 5.54 13.87; Si43 1.94 5.54 13.87; Si45 3.85 2.23 13.87; Si46 3.85 4.44 14.73; Ge72 3.85 4.44 17.57; Br73 5.88 3.26 17.38; Br74 3.85 6.79 17.37; Br75 1.82 3.26 17.37; Br76 3.85 4.44 19.93", "the path's end": "Si37 5.77 5.55 13.79; Si43 1.92 5.55 13.79; Si45 3.85 2.21 13.79; Si46 3.84 4.44 14.49; Ge72 3.84 4.44 18.87; Br73 5.69 3.37 18.09; Br74 3.83 6.59 18.11; Br75 1.97 3.37 18.12; Br76 3.87 4.45 21.15"}, "notes_on_the_results": {"doubts": ["One of the adsorbed forms that were tried reacted as DFT relaxed it, by this step or another, so there may be a way with no barrier.", "In intermediate 1 the total moment doesn't fit the number of electrons, since levels are partly filled over the k-points. That is no true spin state of one reacting site."]}, "run_times": ["relaxations with the learned potential PET-MAD and D3(BJ) (75 atoms): 26 s on 8 vCPUs (Intel Xeon).", "r²SCAN+rVV10 relaxation, with the learned potential PET-MAD choosing the steps, 11 runs (71 to 76 atoms): 30 to 945 s each on 16 vCPUs (AMD EPYC, AMD EPYC 9755, Intel Xeon).", "r²SCAN+rVV10 single point, with a search for lower electronic states, 19 runs (71 to 76 atoms): 47 to 448 s each on 16 vCPUs (AMD EPYC, AMD EPYC 9755, Intel Xeon).", "search for the step's paths with the learned potential PET-MAD and D3(BJ) (76 atoms): 679 s on 16 vCPUs (AMD EPYC).", "starts for a second search with the learned potential PET-MAD and D3(BJ) (76 atoms): 118 s on 8 vCPUs (AMD EPYC).", "searches for saddles and their ends with a learned potential, and not DFT (76 atoms): 137 s on one shared H100.", "single points on a second search's paths with the learned potential PET-MAD and D3(BJ) (76 atoms): 78 s on 4 vCPUs (Intel Xeon).", "r²SCAN+rVV10 relaxation of a molecule in the DFT code, with the learned potential PET-MAD choosing the steps, 4 runs (1 to 5 atoms): 36 to 68 s each on 8 vCPUs (AMD EPYC, Intel Xeon).", "r²SCAN+rVV10 single point of a molecule in the DFT code, with a search for lower electronic states, 4 runs (1 to 5 atoms): 63 to 98 s each on 8 vCPUs (AMD EPYC, Intel Xeon).", "r²SCAN+rVV10 search for saddles and their ends in the DFT code, with the learned potential PET-MAD choosing the steps, 2 runs (76 atoms): 1,297 to 7,708 s each on 16 vCPUs (AMD EPYC).", "search for the lowest product with the learned potential PET-MAD and D3(BJ) (76 atoms): 63 s on 16 vCPUs (Intel Xeon).", "first guesses at the step's saddles with the learned potential PET-MAD and D3(BJ) (76 atoms): 120 s on 16 vCPUs (AMD EPYC).", "relaxations with a learned potential, and not DFT (71 atoms): 4 s on one shared H100.", "checks of the proposed structures with the learned potential PET-MAD and D3(BJ) (76 atoms): 39 s on 8 vCPUs (AMD EPYC).", "rev-vdW-DF2 single point of a molecule in the DFT code, with a search for lower electronic states, 2 runs (1 to 5 atoms): 54 to 55 s each on 8 vCPUs (AMD EPYC, Intel Xeon).", "RPBE single point of a molecule in the DFT code, with a search for lower electronic states, 2 runs (1 to 5 atoms): 26 to 29 s each on 8 vCPUs (AMD EPYC, Intel Xeon).", "HSE06-D3(BJ) single point of a molecule in the DFT code, with a search for lower electronic states, 2 runs (1 to 5 atoms): 24 to 79 s each on 8 vCPUs (AMD EPYC, Intel Xeon).", "rev-vdW-DF2 single point, with a search for lower electronic states (75 atoms): 55 s on 16 vCPUs (AMD EPYC).", "RPBE single point, with a search for lower electronic states (75 atoms): 44 s on 16 vCPUs (AMD EPYC).", "HSE06-D3(BJ) single point, with a search for lower electronic states (75 atoms): 317 s on 16 vCPUs (Intel Xeon).", "rev-vdW-DF2 single points on 4 structures in the DFT code, with a search for lower electronic states (76 atoms): 713 s on 16 vCPUs (AMD EPYC 9755).", "RPBE single points on 4 structures in the DFT code, with a search for lower electronic states (76 atoms): 512 s on 16 vCPUs (AMD EPYC 9755).", "HSE06-D3(BJ) single points on 4 structures in the DFT code, with a search for lower electronic states (76 atoms): 71 s on one H100.", "r²SCAN+rVV10 force constants by finite differences in the DFT code, 9 runs (71 to 76 atoms): 244 to 3,181 s each on 16 vCPUs (AMD EPYC, AMD EPYC 9755, Intel Xeon).", "r²SCAN+rVV10 force constants by finite differences in the DFT code, 2 runs (1 to 5 atoms): 67 to 158 s each on 8 vCPUs (AMD EPYC, Intel Xeon).", "search for open lines to the bond with the learned potential PET-MAD and D3(BJ) (76 atoms): 580 s on 16 vCPUs (AMD EPYC).", "r²SCAN+rVV10 search for a direct attack in the DFT code, with the learned potential PET-MAD choosing the steps, 5 runs (76 atoms): 631 to 2,801 s each on 16 vCPUs (AMD EPYC, Intel Xeon).", "rev-vdW-DF2 single points on 5 structures in the DFT code, with a search for lower electronic states (76 atoms): 844 s on 16 vCPUs (AMD EPYC 9755).", "RPBE single points on 5 structures in the DFT code, with a search for lower electronic states (76 atoms): 573 s on 16 vCPUs (AMD EPYC 9755).", "HSE06-D3(BJ) single points on 5 structures in the DFT code, with a search for lower electronic states (76 atoms): 82 s on one H100.", "single points of a molecule or a capped cluster in HSE06-D3(BJ), ωB97M-V, r²SCAN+rVV10, in a triple-zeta basis, in the DFT code, 8 runs (1 to 18 atoms): 3 to 214 s each on 8 vCPUs (AMD EPYC, AMD EPYC 9755, Intel Xeon)."]}